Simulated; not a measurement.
{"formula": "Nb3Br8", "space_group": "R-3m", "property": "one free layer's structure and bands, and the energy to peel it off the crystal", "method": {"name": "r²SCAN+rVV10, with HSE06 for the gap that is marked so", "program": "dft", "known_error": "Layers with moments or a Hubbard U are all but untested against measurement, and in our tests of r²SCAN+rVV10 on others its exfoliation energies lay within the wide scatter of measurements for three crystals and 35% under the one measurement for a fourth, the gaps of 11 monolayers were on average a fifth narrower than tunnelling spectra give on a substrate (which itself narrows them), and the ionisation energies of three dichalcogenides were within 0.15 eV of the usual values on a substrate, so that with the narrow gaps their affinities came out 0.4 to 0.6 eV too large, while wide-gap BN's ionisation energy was 1.5 eV too small. Those tests were all without HSE06."}, "notes": ["The layer is polar, so its ionisation energies and affinities are for its lower face and then its upper one, by the heights in its structure.", "The layer's values leave out spin–orbit coupling.", "The free layer keeps the order of spins that it has within the crystal, though the crystal as a whole is antiferromagnetic, and no other was tried.", "The shortest contact between the crystal's layers is Br–Br.", "The layer was relaxed with about 14 Å of vacuum between its images, keeping its symmetry, and wasn't tested for distortions or unstable vibrations. Its cell is converged to about 0.3% by its stress, with any steps made between relaxations in fixed cells.", "The space group and the ground state are the bulk crystal's, as are the sizes of the errors in the later notes, though their warnings about the method hold for the layer too.", "The remaining notes are on the crystal's structure and ground state.", "r²SCAN+rVV10 can choose the wrong magnetic order, or give one to a crystal that really has none."], "caution": "Some of these results are doubtful; see the notes after them.", "values": {"exfoliation_energy_meV_per_Å2": 16.7, "exfoliation_energy_meV_per_atom": 66, "layer_band_gap_eV": 0.62, "layer_gap_is_direct": false, "layer_least_direct_gap_within_one_spin_eV": 0.89, "layer_valence_top_at": "K", "layer_conduction_bottom_at": "M", "layer_band_gap_hse06_eV": 1.2, "layer_ionisation_energy_eV": [4.88, 4.83], "layer_electron_affinity_eV": [4.26, 4.21], "layer_step_in_vacuum_level_eV": 0.05, "layer_magnetic_order": "ferromagnetic", "layer_net_moment_μB_per_formula_unit": 1.0, "layer_thickness_between_outermost_nuclei_Å": 3.75, "layer_strain_when_freed_percent": 0.0, "layer_spacing_in_the_crystal_Å": 6.52, "shortest_contact_between_layers_Å": 3.66}, "structure": {"free_layer": {"layer_group_in_its_standard_setting": "p3m1", "cell": {"a": 7.087, "b": 7.087, "gamma": 120.0}, "columns": ["element", "x", "y", "height_Å", "moment_within_its_sphere_μB"], "atoms": [["Nb", 0.1345, 0.2691, 0.114, 0.19], ["Nb", 0.1345, 0.8655, 0.114, 0.19], ["Nb", 0.7309, 0.8655, 0.114, 0.19], ["Br", 0.0, 0.0, -1.875, -0.01], ["Br", 0.5025, 0.0051, -1.317, 0.01], ["Br", 0.5025, 0.4975, -1.317, 0.01], ["Br", 0.9949, 0.4975, -1.317, 0.01], ["Br", 0.3333, 0.6667, 1.523, -0.01], ["Br", 0.332, 0.166, 1.875, 0.03], ["Br", 0.834, 0.166, 1.875, 0.03], ["Br", 0.834, 0.668, 1.875, 0.03]], "relaxed_in": "r²SCAN+rVV10"}, "bulk_crystal": {"cell": {"a": 7.087, "c": 39.099}, "sites": [["Nb", "18h", 0.1343, 0.8657, 0.4154], ["Br", "6c", 0, 0, 0.2151], ["Br", "6c", 0, 0, 0.3648], ["Br", "18h", 0.1636, 0.8364, 0.9546], ["Br", "18h", 0.1666, 0.8334, 0.5398]], "relaxed_in": "r²SCAN+rVV10", "starting_structure": "a measured one from the Crystallography Open Database"}}, "ground_state": {"method": "r²SCAN+rVV10", "program": "dft", "energy_above_hull_meV_per_atom": 0, "magnetic_order": "antiferromagnetic"}, "notes_on_the_results": {"notes": ["The edges of the layer's gap belong to opposite spins.", "Where the edges lie is less sure than the gap, since other valleys may come close.", "In HSE06, by the DFT code, at the same positions and without spin–orbit coupling or a dipole correction, the layer's gap is 1.20 eV. The crystal's gap in HSE06 is 1.16 eV.", "The remaining notes are on the crystal's structure and ground state.", "Where a spin is spread over several atoms, as here, the gap in r²SCAN+rVV10 was typically about half of HSE06's in our tests."]}, "run_times": {"this_property": ["r²SCAN+rVV10 single point, 11 runs (22 atoms, 75 k-points, spin-polarised): 13 to 37 s each on 16 vCPUs (AMD EPYC), summing to 5.1 min.", "r²SCAN+rVV10 single point, 2 runs (11 atoms, 25 k-points, spin-polarised, cell with vacuum): 24 to 25 s each on 4 vCPUs (AMD EPYC).", "r²SCAN+rVV10 relaxation in a fixed cell (11 atoms, 25 k-points, spin-polarised, cell with vacuum, 4 steps): 15 s on 16 vCPUs (AMD EPYC).", "r²SCAN+rVV10 single point with band energies, 2 runs (11 atoms, 25 k-points, spin-polarised, cell with vacuum): 22 s (bands at 31 k-points) and 23 s (bands at 35 k-points) on 16 vCPUs (AMD EPYC).", "HSE06 single point with band energies (11 atoms, 9 k-points, bands at 3 k-points, spin-polarised, cell with vacuum): 63 s on 16 vCPUs (AMD EPYC).", "HSE06 single point with band energies (22 atoms, 16 k-points, bands at 3 k-points, spin-polarised): 2.0 min on 16 vCPUs (AMD EPYC).", "Together these used 2.5 vCPU-hours."]}}